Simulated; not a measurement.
{"title": "Diffusion of Ti through Rh, by vacancies", "series": ["Guests in Rh, on the host's site", "Ti in elemental metals, on the host's site"], "method": "Plane-wave PAW DFT in our DFT code, in a neutral periodic cell of the ideal crystal, of fixed size, at 0 K, with no zero-point energy or spin–orbit coupling. The learned potential PET-OMat-S 1.0 proposed starting structures, and gives none of the values. r²SCAN relaxed them with quicker settings: a 2×2×2 k-mesh, a smearing of 0.2 eV, coarser grids, larger cores for a host's late metals, and plane waves that fade out around 390 eV. r²SCAN's energies are single points at those structures, on a 6×6×6 mesh (interpolated from a coarser one) with that cutoff at 450 eV and a search for lower electronic and magnetic states, and are extrapolated from a smearing of 0.1 eV to none. PBEsol, RPBE and optB86b-vdW gave single points on the coarse mesh, with spin only where r²SCAN has moments and with those structures stretched to each one's own lattice, and take r²SCAN's correction for the mesh.", "search": "The potential found 3 forms and tried 20 paths between them. r²SCAN then made 4 relaxations, screened the saddles that could matter by single points, and made 5 climbing-image elastic bands, from bent starts. No saddle's vibrations were calculated. The search allows one vacancy, within 4.9 Å of the guest, and at most one host atom on a wrong site, so it leaves out clusters of vacancies. This is diffusion through the perfect lattice, while in a real film grain boundaries are often much faster.", "definitions": "The migration barrier is the highest saddle of the lowest path found on which the guest can travel without end, over the defect's lowest form. The pair has to travel as a whole, so the vacancy must also get round the guest, or leave it and come back. A binding energy is positive where the two attract. The activation energies are the highest saddle over the lone guest on its site, with and without the cost of making the vacancy, and hold at low temperature while few guests are paired. But where a vacancy costs less than the binding energy, most guests on these sites are paired in equilibrium, so the one with equilibrium vacancies counts from the pair, and equals the migration barrier. Clusters aren't allowed for. A guest that prefers another sort of site has to pay that difference too. A removed host atom joins the host. A relaxation volume is by how much the defect would swell a free crystal, and directions are on the conventional cell's three axes.", "known_errors": "Against measurements, the main method's activation energies were 7% off on average (0.23 eV, and at worst 32% too low, for Pt in Pt) for self-diffusion in 9 metals, and 6% off on average (0.22 eV, and at worst 17% too high, for Al in Zr) for 14 solutes in Ni, W, Ti and Zr. Differences between guests in one host were off by 0.28 eV, which is 74% of their mean size, and 10 of the 11 over 0.3 eV had the right sign. That misses our mark for the differences. The barrier wasn't checked apart from the other terms. In tests, a final mesh 1.6 times as dense moved 9 barriers by 0.01 eV on average (0.4% of their size, and 0.03 eV at most), and 21 vacancies' formation energies by 0.03 eV on average (1.4% of their size, and 0.13 eV at most). Cells of twice the size moved 14 barriers by 0.09 eV on average (3.0% of their size, and 0.39 eV at most), and 12 vacancies' formation energies by 0.07 eV on average (2.3% of their size, and 0.29 eV at most). VASP in our DFT code's place moved 7 barriers by 0.01 eV on average (0.3% of their size, and 0.02 eV at most), and 4 vacancies' formation energies by 0.01 eV on average (0.3% of their size, and 0.02 eV at most). The search can miss a lower path or form. Of 53 routes that a test searched again, twice as hard and with other potentials, 4 ended with a saddle or a resting form over 0.1 eV lower, and 2 with one that much higher, by up to 23% of the barrier. Binding energies are less sure in proportion. The denser mesh moved 7 of them by 0.03 eV on average (9% of their size, and 0.06 eV at most), and the larger cells moved 10 by 0.04 eV (10%, and 0.14 eV at most).", "host": {"name": "Rh", "structure": "face-centred cubic", "space_group": "Fm-3m (225)", "r²SCAN lattice constants, Å": [3.801, 3.801, 3.801], "r²SCAN bulk modulus, GPa": 280, "supercell": "108 sites, at least 11.4 Å from their images"}, "values": {"migration barrier, eV": {"r²SCAN": 1.84, "PBEsol": 2.01, "RPBE": 1.69, "optB86b-vdW": 1.83}, "vacancy's formation energy, eV": {"r²SCAN": 1.84, "PBEsol": 2.17, "RPBE": 1.76, "optB86b-vdW": 2.04}, "activation energy with equilibrium vacancies, eV": {"r²SCAN": 3.74, "PBEsol": 4.21, "RPBE": 3.46, "optB86b-vdW": 3.91}, "binding energy of the lowest pair, eV": {"r²SCAN": -0.05, "PBEsol": -0.03, "RPBE": -0.01, "optB86b-vdW": -0.03}, "activation energy at a fixed concentration of vacancies, eV": {"r²SCAN": 1.9, "PBEsol": 2.04, "RPBE": 1.7, "optB86b-vdW": 1.86}, "r²SCAN binding energy of a pair 4.66 Å apart, eV": -0.05, "the path's highest hop that moves the guest": {"in which": "the guest moves 2.51 Å", "its top over the lowest pair, eV": {"r²SCAN": 1.1, "PBEsol": 1.08, "RPBE": 1.0, "optB86b-vdW": 1.08}}, "directions": "That barrier is for travel in all three dimensions.", "agreement": "r²SCAN, PBEsol, RPBE and optB86b-vdW put the migration barrier from 1.69 to 2.01 eV, a spread of 17% of r²SCAN's value."}, "rates": {"about": "Each is log₁₀ of a rate in s⁻¹, as ν exp(−E/kT) with that functional's energy. ν is 3.4 THz, the frequency in a sine-shaped well of the limiting hop's r²SCAN height, length and mass. That leaves out the entropy and the number of equivalent hops, which can add two or more decades, and an error of 0.1 eV is 0.75 decades at 400 °C.", "one pair's passages over the highest saddle": {"100 °C": {"r²SCAN": -12.3, "PBEsol": -14.6, "RPBE": -10.3, "optB86b-vdW": -12.2}, "400 °C": {"r²SCAN": -1.2, "PBEsol": -2.5, "RPBE": -0.1, "optB86b-vdW": -1.2}, "800 °C": {"r²SCAN": 3.9, "PBEsol": 3.1, "RPBE": 4.6, "optB86b-vdW": 3.9}}, "one guest atom's, with equilibrium vacancies": {"100 °C": {"r²SCAN": -38.0, "PBEsol": -44.3, "RPBE": -34.2, "optB86b-vdW": -40.2}, "400 °C": {"r²SCAN": -15.5, "PBEsol": -19.0, "RPBE": -13.4, "optB86b-vdW": -16.7}, "800 °C": {"r²SCAN": -5.0, "PBEsol": -7.2, "RPBE": -3.7, "optB86b-vdW": -5.8}}}, "the lowest form, in r²SCAN": {"form": "The guest is on a site of Rh, 0.0 Å from its centre. Empty site: Rh (4.7 Å from the guest).", "guest's nearest atoms' distances, Å": {"Rh": [2.67, 2.67, 2.67, 2.67, 2.67, 2.67, 2.67, 2.68, 2.68, 2.68, 2.7, 2.7]}, "guest's Bader charge, e": 1.55, "guest's Bader volume, Å³": 8.7, "guest's moment, μB": 0.0, "relaxation volume, Å³": -3.7, "atoms around the guest (x y z from it, Å)": "Rh -1.89 -0.01 1.88; Rh 1.88 -0.01 -1.89; Rh 1.89 1.89 0.00; Rh 1.89 0.00 1.89; Rh 0.00 1.89 1.89; Rh 1.88 -1.90 -0.01; Rh 0.00 -1.90 1.88; Rh -1.89 -0.02 -1.89; Rh -1.90 1.89 0.00; Rh 0.00 1.89 -1.90; Rh -1.90 -1.92 -0.02; Rh -0.02 -1.92 -1.90"}, "the highest saddle, in r²SCAN": {"on a hop in which": "an atom of Rh moves 2.62 Å", "that atom's nearest atoms' distances, Å": {"Rh": [2.46, 2.47, 2.47, 2.47, 2.89, 2.9, 2.91, 2.92]}, "guest's nearest atoms' distances, Å": {"Rh": [2.6, 2.6, 2.62, 2.67, 2.68, 2.68, 2.71, 2.71, 2.72, 2.74, 2.74]}, "guest's Bader charge, e": 1.55, "guest's Bader volume, Å³": 9.1, "guest's moment, μB": 0.0, "relaxation volume, Å³": -0.8, "atoms around the guest (x y z from it, Å)": "Rh -1.82 -0.03 -1.85; Rh 0.04 -1.81 1.87; Rh -1.83 0.04 1.87; Rh 0.20 -1.80 -1.96; Rh -1.84 1.94 -0.01; Rh 1.97 -1.81 0.00; Rh 0.06 1.96 1.88; Rh 1.95 0.07 1.88; Rh 0.05 1.95 -1.90; Rh 1.97 0.09 -1.90; Rh 1.93 1.95 -0.01; Rh -1.84 -2.80 -0.97"}, "path": {"about": "Energies here are r²SCAN's with the quicker settings, over form A, which is the lowest with the final ones. These hops can be repeated without end, and each round advances the guest by 1.34 Å along [1 0 -1] on average.", "forms": {"A": {"energy, eV": 0.0, "form": "The guest is on a site of Rh, 0.0 Å from its centre. Empty site: Rh (4.7 Å from the guest)."}, "B": {"energy, eV": 0.02, "form": "The guest is on a site of Rh, 0.09 Å from its centre. Empty site: Rh (2.6 Å from the guest)."}}, "hops": [{"from": "A", "to": "B", "in which": "an atom of Rh moves 2.62 Å", "top, eV": 1.72}, {"from": "B", "to": "B", "in which": "the guest moves 2.51 Å", "top, eV": 1.12}, {"from": "B", "to": "A", "in which": "an atom of Rh moves 2.62 Å", "top, eV": 1.72}]}, "run_times": ["r²SCAN relaxation of the perfect supercell, in our DFT code (108 atoms): 53 s on 16 vCPUs (AMD EPYC).", "r²SCAN single points at the full cutoff, on the fine mesh with a search for lower electronic states, and on the coarse mesh, in our DFT code, 8 runs (107 to 108 atoms): 690 to 1,197 s each on 16 vCPUs (AMD EPYC).", "single points in PBEsol, RPBE, optB86b-vdW, in our DFT code, 4 runs (107 to 108 atoms): 174 to 1,915 s each on 8 vCPUs (AMD EPYC).", "relaxations of a reference crystal or molecule in each functional, in our DFT code, 4 runs (1 to 2 atoms): 6 to 13 s each on 8 vCPUs (AMD EPYC).", "a search for forms and paths with the learned potential PET-OMat-S 1.0, which only proposes structures (107 atoms): 214 s on 8 vCPUs (AMD EPYC).", "a stretch of the search for the lowest path, which is many r²SCAN relaxations and elastic bands, in our DFT code (107 atoms): 1,207 s on 16 vCPUs (AMD EPYC).", "a search for single sites' forms with the learned potential PET-OMat-S 1.0, which only proposes structures, 2 runs (107 to 108 atoms): 76 to 78 s each on 4 vCPUs (AMD EPYC, Intel Xeon).", "r²SCAN relaxations of one site, in our DFT code, 2 runs (107 to 108 atoms): 56 to 220 s each on 8 vCPUs (AMD EPYC, Intel Xeon)."]}